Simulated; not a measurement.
{"step": "BF* + H* → HF* + B*", "face": "Rh(111)", "about": "Part of a network of reactions for the thermal atomic layer deposition of Rh on itself. The slab was cut from the crystal at rev-vdW-DF2's lattice (a = 3.811 Å), and is 6.6 Å thick, with its lowest 50% of atoms held. In rev-vdW-DF2's tests of this slab with Cl, CO and an adatom, a finer k-mesh than the energies' moved an energy of adsorption by up to 0.01 eV (0.6%), a wider cell (where the site was the same) by 0.04 eV (2.1%), and more held layers by 0.06 eV (3.0%), where the percentages are of those energies' mean size. The clean slab has no moment in rev-vdW-DF2, but r²SCAN+rVV10 has a magnetic state that is 3 meV an atom lower, which isn't used.", "method": "Plane-wave PAW DFT in our DFT code. rev-vdW-DF2 made the structures and vibrations, from starts that learned potentials proposed, and r²SCAN+rVV10, optB88-vdW and RPBE are single points on those structures. optB88-vdW is close kin to rev-vdW-DF2, so their agreement shows little, and RPBE has no dispersion, so it binds large fragments too weakly. A star marks what is adsorbed. Each fragment is alone in its cell on a clean face, where a film that grows is crowded and rough. Energies are electronic, with no zero-point energy unless they say so. The slab is Rh64, with its lowest 32 atoms held, in a cell of 1.01 nm² by 22.5 Å, with a dipole correction. Its k-mesh is 2×2 shifted for structures and 3×3 shifted for energies, which are extrapolated from a Gaussian smearing of 0.2 eV. Each energy had a search for lower electronic states. rev-vdW-DF2's also tested for a magnet, and the other methods have spin only where it found one. Wavenumbers are with the slab held still, so by the reduced mass the stretch of a bond to one of its atoms is too low, by up to about half where that atom is much the lighter. Reactants and products are each at their lowest found, and apart, from runs that aren't among those timed here. Atoms count as bonded within 1.22 times the sum of their covalent radii plus 0.1 Å, and hollows of different stacking aren't told apart.", "search": "The learned potential PET-MAD began 18 scans and 40 guesses with the bonds half made, and refined the lowest, which it also tried at 24 other places. Another learned potential climbed from 32 copies of the lowest tops. DFT tried 3 of the lowest paths, and a lower one may exist. Moves between sites and conformers are taken to be faster than the step. One calculator jumped between all these structures, which is the likely cause of any warning on its trajectory's energy.", "known_errors": ["Against 15 barriers of small molecules on Ru, Rh, Ir and NiAl, derived from measurements (three are those of functionals that match molecular beams, one of them RPBE), the mean absolute error was 0.41 eV (46% of the mean size) in rev-vdW-DF2, 0.50 (55%) in r²SCAN+rVV10, 0.35 (39%) in optB88-vdW and 0.16 (18%) in RPBE. On average rev-vdW-DF2 put the 7 from the gas 0.56 eV (77%) too low, the 5 splittings on the surface 0.29 eV (31%) too low and the 3 recombinations 0.28 eV (22%) too high. In rev-vdW-DF2, 29 differences between them of over 0.2 eV (0.87 on average) were 58% off, and 86% had the right sign. So rev-vdW-DF2 missed our pass mark (0.2 eV and 25%, with differences under 50% off and 85% right in sign). RPBE met it. Trends between faces are barely tested. No measured case had a halogen, a precursor or a large ligand, or was on Mo or a silicide.", "A random 162 steps were searched again on PET-MAD alone, about three times as hard and from another seed. In rev-vdW-DF2 its top was over 0.1 eV lower (about 14% of a typical barrier) in 24, and that much higher in 11. Only 10 of the lower ones were converged saddles that lead to the products, and those were at most 0.5 eV lower.", "As a test of the program alone, VASP made r²SCAN+rVV10 single points on the same structures for 1099 steps of smaller fragments without spin. Its barriers differed from our DFT code's by a mean 0.004 eV (0.6% of their mean size), and by at most 0.03."], "outcome": "The top is a saddle that was converged on DFT's forces, with a negative curvature along its mode. DFT relaxations from its two sides gave the structures before and after it. Those could stop at 0.05 eV/Å, so either may be a shelf and no true minimum.", "top_above_the_reactants_eV": {"rev-vdW-DF2": 2.42, "r²SCAN+rVV10": 2.57, "optB88-vdW": 2.47, "RPBE": 2.44, "range": "0.15 eV, 6% of their mean size (0.15 eV without RPBE)"}, "reaction_energy_eV": {"rev-vdW-DF2": 2.23, "r²SCAN+rVV10": 2.32, "optB88-vdW": 2.23, "RPBE": 2.08, "range": "0.24 eV, 11% of their mean size (0.09 eV without RPBE)", "signs": "agree"}, "rates": {"about": "By transition-state theory, at kT/h over the highest in free energy of the top and the two sides, with no tunnelling, diffusion or count of equivalent paths. Where two fragments meet, a constant is per site, and is to be multiplied by both coverages. The adsorbate's atoms vibrate harmonically on a rigid slab, with imaginary modes and those under 50 cm⁻¹ raised to that, which understates the entropy of what is loosely bound.", "°C": [200, 300, 400], "forward": {"rev-vdW-DF2_zero_point_change_to_the_top_eV": -0.02, "rev-vdW-DF2_prefactor_over_the_top_at_300_°C_per_s": "1.4e+13", "log10_rate_constant_per_s": {"rev-vdW-DF2": [-12.6, -8.0, -4.8], "r²SCAN+rVV10": [-14.1, -9.3, -5.9], "optB88-vdW": [-13.1, -8.4, -5.2], "RPBE": [-12.7, -8.1, -4.9], "range": [1.5, 1.3, 1.1], "range_without_RPBE": [1.5, 1.3, 1.1]}}, "backward": {"rev-vdW-DF2_zero_point_change_to_the_top_eV": -0.04, "rev-vdW-DF2_prefactor_over_the_top_at_300_°C_per_s": "2.3e+11", "log10_rate_constant_per_s": {"rev-vdW-DF2": [9.9, 10.1, 10.2], "r²SCAN+rVV10": [9.1, 9.5, 9.7], "optB88-vdW": [9.3, 9.6, 9.8], "RPBE": [8.1, 8.6, 9.0], "range": [1.8, 1.5, 1.2], "range_without_RPBE": [0.8, 0.6, 0.5]}}}, "in_rev-vdW-DF2": {"apart": {"BF*": "B to 3 Rh", "H*": "H to 3 Rh", "B*": "B to 3 Rh", "HF*": "no bond to the slab"}, "along_the_path": {"before": {"eV_against_the_top_on_the_structures_mesh": -2.45, "parting_B1–F2_Å": 1.32, "forming_F2–H3_Å": 3.62, "bonded": "B to 3 Rh; H to 3 Rh"}, "top": {"eV_against_the_top_on_the_structures_mesh": 0.0, "parting_B1–F2_Å": 1.69, "forming_F2–H3_Å": 1.03, "bonded": "B to 3 Rh"}, "after": {"eV_against_the_top_on_the_structures_mesh": -0.21, "parting_B1–F2_Å": 3.64, "forming_F2–H3_Å": 0.95, "bonded": "B to 3 Rh"}}, "at_the_top": {"bonds_to_the_slab_Å": {"B1–Rh(s)": [2.0, 2.0, 2.02]}, "own_bonds_Å": {"B1–F2": 1.69, "F2–H3": 1.03}, "bader_charge_e": 0.47, "bader_charges_e": {"B1": 0.61, "F2": -0.74, "H3": 0.6}, "work_function_eV": {"clean": 5.43, "with_it": 5.26}, "d_band_centre_of_the_bonded_atoms_when_clean_eV": -1.77, "largest_move_of_a_slab_atom_Å": 0.11, "wavenumbers_cm-1": "359i 80 131 395 407 450 506 643 2237", "structure_Å": "B1 0.00 0.00 1.23; F2 -0.53 -0.29 2.80; H3 -1.31 -0.73 2.28; Rh(s) -0.01 1.64 0.07; Rh(s) 1.42 -0.81 0.07; Rh(s) -1.43 -0.81 0.05"}}, "run_times": ["a search for a fragment's poses with the learned potential PET-MAD (66 atoms): 99 s on 16 vCPUs (AMD EPYC).", "a search for a step's saddles with the learned potential PET-MAD (67 atoms): 1,295 s on 16 vCPUs (AMD EPYC).", "rev-vdW-DF2 search for a saddle and its ends in our DFT code, with the learned potential PET-MAD choosing the steps (67 atoms): 758 s on 16 vCPUs (AMD EPYC).", "rev-vdW-DF2 relaxation of a slab in our DFT code (64 atoms): 27 s on 16 vCPUs (AMD EPYC).", "rev-vdW-DF2 single point on a slab in our DFT code, with a search for lower electronic states, 3 runs (64 to 67 atoms): 21 to 451 s each on 16 vCPUs (AMD EPYC, Intel Xeon).", "r²SCAN+rVV10 single point on a slab in our DFT code, with a search for lower electronic states, 2 runs (64 to 67 atoms): 103 to 150 s each on 16 vCPUs (AMD EPYC).", "optB88-vdW single point on a slab in our DFT code, with a search for lower electronic states, 2 runs (64 to 67 atoms): 43 s each on 16 vCPUs (AMD EPYC).", "RPBE single point on a slab in our DFT code, with a search for lower electronic states, 2 runs (64 to 67 atoms): 26 to 73 s each on 16 vCPUs (AMD EPYC, Intel Xeon).", "searches for saddles and their ends with a learned potential, and not DFT (67 atoms): 32 s on one shared H100.", "rev-vdW-DF2 force constants of an adsorbate by finite differences in our DFT code (67 atoms): 214 s on 16 vCPUs (AMD EPYC)."]}